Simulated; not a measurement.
{"subject": "Diffusion of one Co adatom on Ta(110) with Pt in a quarter of its top layer", "series": ["Adatoms on Ta(110) with Pt in a quarter of its top layer, in which the adatom changes", "Co adatoms on Ta(110), with a solute in a quarter of its top layer, in which the solute changes"], "substrate": "The cell has Pt₄Ta₆₀ and one adatom, in 11.41 × 11.41 Å at 109°, and is 22.5 Å high. It was cut from the bcc crystal (a = 3.294 Å in r²SCAN+rVV10), with close-packed rows along x, and its lowest 32 atoms are held. The added element's arrangement is a chosen model, p(2×2), and wasn't compared with others, such as mixed, clustered or misfitted ones. The clean slab was relaxed in each semilocal method, also from one random shake, which found nothing lower by over 0.02 eV. No other reconstruction was tried, whatever the real face does.", "method": {"r²SCAN+rVV10": "Plane-wave PAW in the DFT code, with a cutoff of 570 eV (the middle of a smooth one), 3 × 3 k-points centred on Γ, Gaussian smearing of 0.15 eV extrapolated to zero, and a dipole correction. Spin is collinear, with a free moment. Each site and saddle is converged to 0.03 eV/Å on DFT's own forces, and each saddle's DFT curvature along its path is negative or nearly zero, unless a doubt says otherwise. Forces had an SCF tolerance of 1e-6 eV an atom, which is looser than the default. Each energy had the default, and the program's search for lower electronic states.", "PBEsol": "Converged in the same way at its own lattice constant (-0.4%), with a cutoff of 420 eV. Its points began at r²SCAN+rVV10's, and it had no search of its own for other sites or paths.", "RPBE": "Converged in the same way at its own lattice constant (+1.4%), with a cutoff of 420 eV. r²SCAN+rVV10's points didn't give its barriers, so it had a search of its own, from those paths.", "search": "The learned potential PET-OMat-S v1.0.0, corrected to this case's 35 r²SCAN+rVV10 points, proposed the structures. From 13 unlike places it found 2 sites and traced 5 paths between sites, and 2 exchanges with one surface atom, of which DFT followed the lowest if it came within about 0.6 eV of the hops. Every energy here is DFT's, but which sites a saddle joins, and the stability of each point in other directions, rest on that corrected potential.", "left_out": "The energies have no zero-point or thermal part, and no spin–orbit coupling. The cell is neutral, and the surface has no defects but those named."}, "known_errors": ["No measurement on a strained, capped, alloyed or partly covered metal was compared. Against 87 measured barriers on flat faces, mostly of metals, r²SCAN+rVV10's median error is 26% (0.08 eV), more often too high than too low, which misses our mark of 20%. Between cases that share an adatom or a substrate and differ by over 0.1 eV, it has the right order in 169 of 186 pairs, with a mean error of 47% of the mean difference. The measurements have errors too, and those of different laboratories sometimes differ severalfold. On the 67 that all three have, the median errors are 25% in r²SCAN+rVV10, 26% in PBEsol and 19% in RPBE.", "Against 26 measured adsorption energies of metal atoms, nearly all on metals, r²SCAN+rVV10's median error is 26% (0.53 eV; always guessing the measured median gives 15%), and it binds too strongly in 21. That misses our mark of 10%.", "A harder search from other starts, begun on another potential, was made for 24 random cases of this sort. It changed none of 31 barriers by over 0.03 eV, and 2 more had a value in only one of the searches. Rearranged structures are only met by chance, and it met one over 0.1 eV below the usual search's lowest in 1 of those cases. In one its lowest site was 1.6 eV (20%) higher.", "In 15 random cases on flat metals, two more layers with a finer k-mesh and more vacuum changed barriers by a mean of 0.01 eV (2% of their mean size) and at most 0.03 eV, and adsorption energies by a mean of 0.04 eV (1% or less of their mean size) and at most 0.14 eV. In 1 case the larger cell gave no barrier. In one more the two cells' lowest sites were unlike structures, 2.8 eV apart.", "In 11 random cases on flat metals, a wider cell changed barriers by a mean of 0.01 eV (3% of their mean size) and at most 0.07 eV, and adsorption energies by a mean of 0.04 eV (1% of their mean size) and at most 0.11 eV. In one more the two cells' lowest sites were unlike structures, 1.1 eV apart."], "meanings": "An adsorption energy is from the clean slab and the free atom, and is negative where the atom binds. A barrier for hopping is the highest saddle on the lowest route that was found from the adatom's lowest site to a copy of it, less that site's energy. A structure counts as rearranged, and not as a site, if an atom of the slab has left its place, or if the adatom lies over 2 Å below where it would touch the slab from above (by covalent radii). In an exchange the adatom takes a surface atom's place, and that atom becomes the adatom. Its barrier also counts from the lowest site.", "doubts": ["Some of these results are doubtful; see the notes after them."], "energies_eV": {"barrier for hopping, in the easiest direction": {"r²SCAN+rVV10": 0.835, "PBEsol": 0.793, "RPBE": 0.7}, "barrier for exchange with a surface atom": {"r²SCAN+rVV10": 0.991, "PBEsol": 0.657, "RPBE": 0.654}, "adsorption energy": {"r²SCAN+rVV10": -4.468, "PBEsol": -5.214, "RPBE": -3.99}}, "agreement_between_methods": ["The barrier for hopping spans 0.135 eV among these 3 methods, or 17% of their mean size.", "The adsorption energy spans 1.224 eV among these 3 methods, or 27% of their mean size.", "Of the easiest hop and exchange, the easiest hop is lower in r²SCAN+rVV10, while exchange is lower in PBEsol and RPBE.", "They agree on the sign of each energy that more than one of them gives."], "rates_per_second": {"about": "At 25, 100, 250 and 400 °C, for crossing one copy of that saddle from the site that its barrier counts from, by transition-state theory with no tunnelling or recrossing. Every method takes r²SCAN+rVV10's prefactors, which treat the adatom alone, on a held slab, as a quantum harmonic oscillator. The prefactors haven't been checked against measurements, and an error of 0.1 eV in a barrier changes a rate 49-fold at 25 °C and 5.6-fold at 400 °C.", "hopping, in the easiest direction": {"prefactor": "5.7e12, 5.7e12, 5.6e12, 5.6e12 (from vibrations of 3.4, 5.1 and 5.3 THz at the site, and 3.5 and 4.7 THz across the saddle)", "r²SCAN+rVV10": "4.4e-2, 3.0e1, 5.1e4, 3.1e6", "PBEsol": "2.3e-1, 1.1e2, 1.3e5, 6.4e6", "RPBE": "8.4e0, 2.0e3, 1.0e6, 3.2e7", "fastest_over_slowest": "1.9e2, 67, 20, 10"}, "exchange with a surface atom": {"prefactor": "5.7e12, 5.7e12, 5.6e12, 5.6e12 (assumed to be that for hopping in the easiest direction, so these rates may be tenfold off or more)", "r²SCAN+rVV10": "1.0e-4, 2.3e-1, 1.6e3, 2.1e5", "PBEsol": "4.5e1, 7.6e3, 2.6e6, 6.7e7", "RPBE": "5.0e1, 8.3e3, 2.8e6, 7.1e7", "fastest_over_slowest": "5.0e5, 3.6e4, 1.8e3, 3.3e2"}}, "routes_in_r²SCAN+rVV10": {"barrier for hopping, in the easiest direction": "Routes of this height span the whole plane. On the corrected potential one of them has 2 moves, of 2.8 and 3.0 Å, and advances by (-1.9, 5.4) Å.", "barrier for exchange with a surface atom": "On the corrected potential the Pt atom that is pushed out ends 3.2 Å from where the adatom was."}, "sites_and_saddles_in_r²SCAN+rVV10": {"lowest site": {"place": "a long bridge (the lattice's own site)", "nearest_neighbours_A": "1 Ta at 2.43, 1 Pt at 2.47, 2 Ta at 2.64", "height_over_the_clean_slab's_outermost_atom_A": 1.44, "most_displaced_atom_of_the_slab": "Ta, by 0.30 Å", "adatom's_Bader_charge_e": -0.33, "adatom's_Hirshfeld_moment_muB": 1.82, "cell's_moment_muB": 1.85, "change_in_the_work_function_eV": -0.08, "atoms_around_the_adatom_A": "Co 0.00 0.00 0.00; Ta 1.13 1.59 -1.45; Pt -1.10 -1.56 -1.58; Ta 1.87 -1.21 -1.42; Ta -1.76 1.36 -1.42; Ta 0.01 0.02 -3.66"}, "saddle of the hop": {"energy_over_the_lowest_site_eV": 0.835, "place": "a short bridge", "nearest_neighbours_A": "1 Ta at 2.40, 1 Ta at 2.45", "height_over_the_clean_slab's_outermost_atom_A": 1.9, "most_displaced_atom_of_the_slab": "Ta, by 0.12 Å", "adatom's_Bader_charge_e": -0.37, "adatom's_Hirshfeld_moment_muB": 1.85, "cell's_moment_muB": 1.73, "change_in_the_work_function_eV": -0.22, "adatom's_rough_share_of_the_motion_along_the_path": 0.95, "atoms_around_the_adatom_A": "Co 0.00 0.00 0.00; Ta -0.43 1.34 -1.95; Ta 0.55 -1.46 -1.88; Ta 2.38 1.20 -1.81; Pt -2.32 -1.46 -2.05; Ta -3.25 1.23 -1.86"}, "saddle of the exchange": {"energy_over_the_lowest_site_eV": 0.991, "nearest_neighbours_A": "1 Pt at 2.31, 1 Ta at 2.38, 1 Ta at 2.43, 2 Ta at 2.47", "height_over_the_clean_slab's_outermost_atom_A": 0.03, "most_displaced_atom_of_the_slab": "Pt, by 1.33 Å, with its neighbours 1 Co at 2.31, 3 Ta at 2.59, 1 Ta at 2.70 Å", "adatom's_Bader_charge_e": -0.89, "adatom's_Hirshfeld_moment_muB": 0.48, "cell's_moment_muB": 0.31, "change_in_the_work_function_eV": 0.11, "adatom's_rough_share_of_the_motion_along_the_path": 0.3, "atoms_around_the_adatom_A": "Co 0.00 0.00 0.00; Pt 1.31 1.85 0.47; Ta -0.36 -0.52 -2.29; Ta -1.40 -1.99 0.00; Ta -2.35 0.76 -0.01; Ta 1.50 -1.96 -0.01; Ta -1.25 2.26 -2.20; Ta 2.55 -0.43 -2.20; Ta 1.64 2.31 -2.17; Ta -0.23 3.88 0.01; Ta 3.74 1.08 0.01; Ta -3.17 -0.49 -2.30; Ta 0.59 -3.16 -2.30"}, "end of the exchange": {"nearest_neighbours_A": "1 Pt at 2.48, 1 Ta at 2.49, 2 Ta at 2.69, 1 Ta at 2.74, 2 Ta at 2.94", "height_over_the_clean_slab's_outermost_atom_A": -0.22, "most_displaced_atom_of_the_slab": "Pt, by 2.27 Å, with its neighbours 1 Co at 2.48, 1 Ta at 2.54, 2 Ta at 2.68 Å", "place": "in the place of the atom that it pushed out", "adatom's_Bader_charge_e": -0.63, "adatom's_Hirshfeld_moment_muB": 1.49, "cell's_moment_muB": 1.2, "change_in_the_work_function_eV": 0.01, "atoms_around_the_adatom_A": "Co 0.00 0.00 0.00; Pt 1.02 1.44 1.74; Ta -0.81 -1.15 -2.05; Ta 1.06 -2.46 0.20; Ta -2.67 0.18 0.20; Ta 1.09 1.55 -1.98; Ta -0.69 2.85 0.24; Ta 2.92 0.30 0.24; Ta -1.77 -2.51 0.18; Ta -1.77 1.57 -2.02; Ta 2.07 -1.15 -2.02; Ta 2.20 3.11 0.22"}, "other site 1": {"energy_over_the_lowest_site_eV": 0.427, "place": "a long bridge (the lattice's own site)", "nearest_neighbours_A": "2 Ta at 2.39", "height_over_the_clean_slab's_outermost_atom_A": 1.66, "most_displaced_atom_of_the_slab": "Ta, by 0.10 Å", "adatom's_Bader_charge_e": -0.39, "adatom's_Hirshfeld_moment_muB": 1.72, "cell's_moment_muB": 2.22, "change_in_the_work_function_eV": -0.15, "atoms_around_the_adatom_A": "Co 0.00 0.00 0.00; Ta -0.86 -1.48 -1.67; Ta 1.11 1.31 -1.67; Pt -1.79 1.27 -1.76; Ta 1.98 -1.40 -1.61; Ta 0.14 -0.10 -3.93"}}, "in_the_other_searches": {"RPBE": {"lowest site": {"place": "a long bridge (the lattice's own site)", "nearest_neighbours_A": "1 Ta at 2.40, 1 Pt at 2.53, 2 Ta at 2.62", "size_of_the_adatom's_moment_muB": 1.36}, "saddle of the easiest hop": {"place": "a short bridge", "nearest_neighbours_A": "1 Ta at 2.37, 1 Pt at 2.44", "size_of_the_adatom's_moment_muB": 1.69}}}, "clean_surface": {"work_function_eV": {"r²SCAN+rVV10": 4.59, "PBEsol": 4.54, "RPBE": 4.29}, "top_layer's_d_band_centre_from_the_Fermi_level_eV": {"r²SCAN+rVV10": {"Pt": -3.11, "Ta": 1.01}}}, "free_atom": {"moment_muB": {"r²SCAN+rVV10": 3.0, "PBEsol": 3.0, "RPBE": 3.0}}, "notes_on_the_results": {"doubts": ["The separate search in RPBE gave a lower barrier for hopping in the easiest direction. Its saddle isn't quite r²SCAN+rVV10's, so the difference may be a missed path's, and not the functional's."]}, "run_times": ["r²SCAN+rVV10 relaxation of a bulk metal in the DFT code (1 atoms): 12 s on 8 vCPUs (AMD EPYC).", "r²SCAN+rVV10 relaxation of a clean slab (64 atoms): 1,449 s on 16 vCPUs (AMD EPYC).", "search for sites and paths on the learned potential PET-OMat-S v1.0.0 (65 atoms): 167 s on 8 vCPUs (Intel Xeon).", "r²SCAN+rVV10 single points that steer the search in the DFT code, 8 runs (65 atoms): 20 to 47 s each on one H100.", "search for sites and paths on the learned potential PET-OMat-S v1.0.0, corrected to the DFT points so far, 6 runs (65 atoms): 113 to 693 s each on 8 vCPUs (AMD EPYC, Intel Xeon).", "r²SCAN+rVV10 points that settle a minimum, and its search for lower states, in the DFT code, 3 runs (65 atoms): 71 to 78 s each on one H100.", "r²SCAN+rVV10 points that settle a saddle, and its search for lower states, in the DFT code, 3 runs (65 atoms): 98 to 153 s each on one H100.", "r²SCAN+rVV10 single point of a clean slab, with the search for lower states, in the DFT code (64 atoms): 2,627 s on 16 vCPUs (Intel Xeon).", "r²SCAN+rVV10 states of a free atom in the DFT code (1 atoms): 275 s on 8 vCPUs (AMD EPYC).", "r²SCAN+rVV10 single points for the adatom's vibrations in the DFT code, 2 runs (65 atoms): 78 to 98 s each on one H100.", "PBEsol relaxation of a bulk metal in the DFT code (1 atoms): 8 s on 8 vCPUs (AMD EPYC).", "PBEsol relaxation of a clean slab, 2 runs (64 atoms): 42 to 543 s each on 16 vCPUs (AMD EPYC).", "PBEsol single point of a clean slab, with the search for lower states, in the DFT code (64 atoms): 622 s on 16 vCPUs (AMD EPYC).", "PBEsol states of a free atom in the DFT code (1 atoms): 26 s on 8 vCPUs (AMD EPYC).", "PBEsol points that settle a minimum, and its search for lower states, in the DFT code (65 atoms): 53 s on one H100.", "PBEsol points that settle a saddle, and its search for lower states, in the DFT code, 3 runs (65 atoms): 49 to 51 s each on one H100.", "RPBE relaxation of a bulk metal in the DFT code (1 atoms): 9 s on 8 vCPUs (AMD EPYC).", "RPBE relaxation of a clean slab, 2 runs (64 atoms): 65 to 631 s each on 16 vCPUs (AMD EPYC, Intel Xeon).", "RPBE single point of a clean slab, with the search for lower states, in the DFT code (64 atoms): 832 s on 16 vCPUs (AMD EPYC).", "RPBE states of a free atom in the DFT code (1 atoms): 30 s on 8 vCPUs (AMD EPYC).", "RPBE points that settle a minimum, and its search for lower states, in the DFT code, 3 runs (65 atoms): 45 to 54 s each on one H100.", "RPBE points that settle a saddle, and its search for lower states, in the DFT code, 3 runs (65 atoms): 53 to 66 s each on one H100.", "RPBE single points that steer the search in the DFT code, 5 runs (65 atoms): 21 to 26 s each on one H100."]}